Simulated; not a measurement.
{"formula": "Fe2Pt", "space_group": "C2/m", "property": "magnetic moments under pressure", "method": {"name": "r²SCAN, from cells of slightly less and more volume with the shape and atoms relaxed, at 0 K", "program": "dft", "known_error": "In our tests of r²SCAN on three strongly magnetic metals, the net moment's fall with pressure was within 12% of the measured one in two of them, but three times too small in YFe₂, and in 29 crystals whose d ln m/d ln V was 1 or more, another meta-GGA found no magnetic order in half, and typically differed by a factor of two in the rest."}, "notes": ["The values leave out spin–orbit coupling.", "The remaining notes are on the crystal's structure and ground state.", "r²SCAN puts the magnetic metals Cr, Fe and Co too low in energy beside many of their compounds, so one that has been made can seem unstable, most of all where that element is among its competing phases.", "r²SCAN can give a metal moments that are too large, or that the real one lacks, and can choose the wrong order."], "values": {"log_moment_slope_with_log_volume": 0.4, "hydrostatic_bulk_modulus_GPa": 197}, "structure": {"cell": {"a": 8.516, "b": 3.638, "c": 5.445, "beta": 107.34}, "sites": [["Fe", "2a", 0, 0, 0], ["Fe", "2c", 0, 0, 0.5], ["Fe", "4i", 0.3348, 0, 0.1696], ["Pt", "4i", 0.3373, 0, 0.6778]], "relaxed_in": "r²SCAN", "starting_structure": "a calculated one from the Alexandria database"}, "ground_state": {"method": "r²SCAN", "program": "dft", "energy_above_hull_meV_per_atom": 43, "magnetic_order": "ferromagnetic"}, "notes_on_the_results": {"notes": ["With 2% less and more volume (steps of 0.02 in ln V), and the shape and atoms relaxed, in the same magnetic order, the pressure changes by +4.12 and −3.76 GPa, which is a bulk modulus of 197 GPa. Each 1% of volume changes a by 0.44%, b by 0.17% and c by 0.39%, and the angles too.", "The integral of the spin density's size, which is 2.34 μB per atom, changes by −0.82% when squeezed and by +0.77% when stretched, so d ln m/d ln V is 0.40. The net moment changes by −0.043 and +0.039 μB per formula unit.", "The remaining notes are on the crystal's structure and ground state.", "Another structure of this formula, one from Alexandria in space group I4_1/amd, lies 9 meV per atom below the crystal."]}, "run_times": {"this_property": ["r²SCAN relaxation in a fixed cell, 9 runs (6 atoms, 1,323 k-points, spin-polarised): from 26 s (3 steps) to 42 s (4 steps) on 16 vCPUs (AMD EPYC), summing to 4.9 min."]}}